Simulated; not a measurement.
{"formula": "CaLa2CrO6", "space_group": "P-1", "property": "magnetic ground state among collinear orders", "method": {"name": "r²SCAN+U (U = 1 eV on Cr)", "program": "dft", "known_error": "On oxides and halides with a U in our tests, it told rightly whether a magnet has a net moment or is an antiferromagnet in 158 of 184, missed measured ordered moments by 0.3 μB on average, and gave an order to 10 of 11 that really have none. Its competing phases and elements may have used one too. Put on one zero, their energies agreed within 0.13 meV per atom in nine of ten, but about one magnetic run in fifty ended in another state."}, "notes": ["The moments are spins alone, and a site's is that within a sphere whose radius is about 0.4 of its atom's shortest bond.", "With a U, an order of the d orbitals can distort a crystal far more than it really does."], "caution": "Some of these results are doubtful; see the notes after them.", "values": {"magnetic_order": "antiferromagnetic", "kind_of_order_is_decided_in_this_method": true, "net_moment_μB_per_formula_unit": 0.0, "site_moments_μB": {"Cr": [1.67, -1.67]}, "list_of_orders": [{"order": "the ground state's order (spins opposed in none of the Cr–Cr pairs at 5.55 Å, all at 5.67 Å, all at 5.74 Å and 2/3 at 5.77 Å)", "energy_meV_per_magnetic_atom": -1.4}, {"order": "spins opposed in none of the Cr–Cr pairs at 5.55 Å, all at 5.67 Å, all at 5.74 Å and 1/3 at 5.77 Å", "energy_meV_per_magnetic_atom": -0.9}, {"order": "spins opposed in all of the Cr–Cr pairs at 5.55 Å, all at 5.67 Å, none at 5.74 Å and 1/3 at 5.77 Å", "energy_meV_per_magnetic_atom": -0.7}, {"order": "spins opposed in all of the Cr–Cr pairs at 5.55 Å, none at 5.67 Å, all at 5.74 Å and 1/3 at 5.77 Å", "energy_meV_per_magnetic_atom": -0.6}, {"order": "parallel spins", "energy_meV_per_magnetic_atom": 0}]}, "structure": {"cell": {"a": 5.549, "b": 5.674, "c": 5.761, "alpha": 91.7, "beta": 118.74, "gamma": 118.54}, "sites": [["Ca", "1a", 0, 0, 0], ["La", "2i", 0.4906, 0.2494, 0.7283], ["Cr", "1g", 0, 0.5, 0.5], ["O", "2i", 0.1161, 0.808, 0.3412], ["O", "2i", 0.1283, 0.3397, 0.3283], ["O", "2i", 0.4467, 0.7196, 0.828]], "relaxed_in": "r²SCAN+U (U = 1 eV on Cr)", "starting_structure": "a calculated one from the Alexandria database"}, "ground_state": {"method": "r²SCAN+U", "program": "dft", "energy_above_hull_meV_per_atom": 56}, "notes_on_the_results": {"notes": ["By their coarse meshes of k-points, the list's energies can be several meV off.", "The crystal's relaxation began in space group R-3 with 10 atoms in the primitive cell, and didn't keep that symmetry.", "Spins are parallel out to 5.55 Å, and opposed in all of the Cr–Cr pairs at 5.67 Å and in all at 5.74 Å. The spins form alternating (0 1 −1) layers, 4.1 Å apart.", "This is the lowest state found from nine collinear starts. The list's distances and energies, per Cr, are from rougher runs with fewer k-points, on the structure relaxed from parallel spins. With the full k-points, and relaxed only where that promised a gain, this state lies 1.4 meV per Cr below parallel spins. Relaxing this order promised next to no gain, so its structure is the one to which the parallel start relaxed. The list leaves out further states, from −0.6 up.", "The electrons with a U may settle in several states, and this is the lowest that a search found in this cell. The orbitals with a U have less symmetry than the starting structure, and the atoms were free to follow. A run that starts from free atoms' orbitals, with high parallel spins, ends instead in a metal. That lies 20 meV per atom above the lowest state that a search of the orbitals finds, with both on a starting guess that a learned potential had relaxed and DFT hadn't.", "In our tests on oxides of tetravalent or pentavalent Cr, so narrow a gap in r²SCAN with a U was typically a quarter of HSE06's. So it may be several times too narrow, though the only one that we could set against measurement was too wide."]}}